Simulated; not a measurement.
{"property": "XPS core-level shifts at a defect", "host": "Hf₀.₅Zr₀.₅O₂ in hafnia's polar orthorhombic form, with Hf and Zr in alternate (001) planes", "formula": "HfZrO4", "space_group": "Pc", "defect": "an interstitial O", "symbol": "O_i(-2)", "charge": -2, "series": ["Core-level shifts of the host's atoms around native defects in Hf₀.₅Zr₀.₅O₂ in hafnia's polar orthorhombic form, with Hf and Zr in alternate (001) planes"], "method": "Every value is calculated by DFT, and not measured, in the plane-wave PAW program VASP 6.6.1. The cell has 144 sites, on a lattice from r²SCAN in our DFT code, with one mean-value k-point, a cutoff of 410 eV and the PAW files Hf_sv_GW, O and Zr_sv. The start is the lowest state of this charge in an earlier search of many sites, shapes and spins, in r²SCAN and HSE06. Its relaxation is in the meta-GGA r²SCAN, as a closed shell. That state's bonds, charges and core levels are used to choose at most three atoms, within 5.5 Å of the defect. On that structure, r²SCAN, the screened hybrid HSE06 and the GGA PBEsol give each one's binding energy as the difference of two total energies (ΔSCF), without and with a whole core hole. Its electron leaves the cell, the valence electrons relax, and the atoms and the other core electrons are held. The hole has no spin, and there is no spin–orbit coupling. Such an energy holds a constant of the PAW file, so only its shift is given, from a reference in the same supercell. Our own code aligns each cell with the perfect one by its far atoms' core levels, and takes out the potential of a charged defect's images, as Kumagai and Oba's point charges (Phys. Rev. B 89, 195205) in the crystal's calculated static permittivity. Bader charges are from critic2, with the smooth valence density summed in the whole density's basins, so they can differ from all-electron ones. The warm-ups start from neutral atoms' density, which in a charged cell draws a harmless warning from VASP's mixer (BRMIX).", "definitions": "A positive shift is to a higher binding energy. It's that between two peaks of one sample, with one Fermi level, in the limit of few defects. A defect that moves the Fermi level also moves all the peaks together, which isn't counted. A charged defect's own potential is counted, with no screening by free carriers or by a nearby defect of the other sign. The initial-state part is from the Kohn–Sham core level in the ground state, and the screening part is the rest, which is negative where the electrons screen the hole better than at the reference. The final state is the one that an SCF with a closed shell reached, and there are no satellites, widths or intensities. Few atoms lie beside a dilute defect, so a shift doesn't show that its peak could be seen. A small v is a vacancy.", "lab_check": "This method missed its lab check, whose mark was a mean miss of 25%. On 36 shifts of a host's atom with one or two known bonds changed, r²SCAN's mean miss was 0.63 eV, or 56% of the measured shifts' mean size (59% in HSE06 and 52% in PBEsol). Of the 34 that were measured at 0.3 eV or more, it gave 33 the right sign and 1 almost no shift, but it gave the smaller shift of Si–H in silicon the wrong sign. All are lines of O, C, Si, Ge or As, so no metal's line was checked, and none was measured at a lone defect in a bulk crystal. They are of the same bond at a surface, at an interface or in a film, where its strain, screening and charge differ. Our shift was too large in 13 of the 14 where our defect was charged (mostly O–H), and too small in 15 of the 22 where it was neutral. On 6 shifts between two forms of a guest, mostly in heavily doped or implanted samples, r²SCAN's mean miss was 2.55 eV (89%), with every sign right. Most of that miss is from two shifts in SiO₂ between forms of opposite charge, which it made about 2.5 times too large.", "known_error": "In our tests in r²SCAN, a cell about twice as large moved 35 shifts at 16 charged defects by a mean 0.02 eV (1.5% of their mean size) and at most 0.08, and 12 shifts at 6 neutral ones by a mean 0.04 eV (6%) and at most 0.15, at a deep defect in silicon. A cutoff of 600 eV with harder PAW files for the light elements moved 20 shifts by a mean 0.01 eV (0.7%). Like atoms' core levels in the perfect cells differ by up to 0.04 eV, and mostly by under 0.01, so a shift of under 0.1 eV means little. Searching 61 defects again, with three times the random moves, found a lower state at 7 of their 183 stable charges (4%).", "notes": ["In our tests on a few gas molecules, this PAW file for Hf, with its frozen core, made Hf 4f shifts from the HfO₂ molecule's line about 0.3 eV (19%) larger than all-electron ΔSCF's in PySCF."], "lines": [{"line": "O 1s", "atom": "O1", "which": "part of the defect itself, on no site of O's own or sharing one", "neighbours_in_r²SCAN": "3 Zr at 2.09 to 2.85 Å, 1 Hf at 2.10 Å and 6 O at 2.30 to 2.70 Å", "Bader_charge_in_r²SCAN_e": -1.26, "against": "the mean line of O's sites in the perfect crystal", "shift_eV": {"r²SCAN": -1.15, "HSE06": -1.17, "PBEsol": -1.06}, "agreement_between_methods": "The three methods agree on the sign. They span 0.11 eV, or 10% of their mean size.", "parts_in_r²SCAN_eV": {"initial_state": -1.04, "screening": -0.11}, "alignment_and_images_included_in_r²SCAN_eV": -0.2, "reference_sites_in_r²SCAN": [{"share": 0.25, "neighbours": "2 Hf at 2.12 to 2.24 Å and 2 Zr at 2.15 to 2.26 Å", "Bader_charge_e": -1.34, "shift_from_the_mean_eV": 0.21}, {"share": 0.25, "neighbours": "2 Hf at 2.13 to 2.25 Å and 2 Zr at 2.13 to 2.26 Å", "Bader_charge_e": -1.34, "shift_from_the_mean_eV": 0.23}, {"share": 0.25, "neighbours": "2 Hf at 2.04 to 2.13 Å and 1 Zr at 2.17 Å", "Bader_charge_e": -1.32, "shift_from_the_mean_eV": -0.22}, {"share": 0.25, "neighbours": "2 Zr at 2.04 to 2.16 Å and 1 Hf at 2.13 Å", "Bader_charge_e": -1.32, "shift_from_the_mean_eV": -0.22}]}, {"line": "Hf 4f", "atom": "Hf4", "which": "the Hf whose bonds the defect changes most, or one of several such, which is on or near a site of its own, 2.1 Å from the nearest part of the defect", "neighbours_in_r²SCAN": "8 O at 2.06 to 2.32 Å", "Bader_charge_in_r²SCAN_e": 2.64, "against": "the line of Hf in the perfect crystal", "shift_eV": {"r²SCAN": -0.54, "HSE06": -0.57, "PBEsol": -0.52}, "agreement_between_methods": "The three methods agree on the sign. They span 0.05 eV, or 9% of their mean size.", "parts_in_r²SCAN_eV": {"initial_state": -0.48, "screening": -0.06}, "alignment_and_images_included_in_r²SCAN_eV": -0.2, "reference_sites_in_r²SCAN": [{"neighbours": "7 O at 2.04 to 2.25 Å", "Bader_charge_e": 2.66}]}, {"line": "Zr 3d", "atom": "Zr2", "which": "the Zr whose bonds the defect changes most, or one of several such, which is on or near a site of its own, 2.1 Å from the nearest part of the defect", "neighbours_in_r²SCAN": "8 O at 2.04 to 2.62 Å", "Bader_charge_in_r²SCAN_e": 2.64, "against": "the line of Zr in the perfect crystal", "shift_eV": {"r²SCAN": -0.33, "HSE06": -0.33, "PBEsol": -0.32}, "agreement_between_methods": "The three methods agree on the sign. They span 0.01 eV, or 3% of their mean size.", "parts_in_r²SCAN_eV": {"initial_state": -0.25, "screening": -0.08}, "alignment_and_images_included_in_r²SCAN_eV": -0.2, "reference_sites_in_r²SCAN": [{"neighbours": "7 O at 2.04 to 2.26 Å", "Bader_charge_e": 2.67}]}], "structure_in_r²SCAN": {"shape": "One O lies between the sites, with 3 Zr at 2.09 to 2.85 Å, 1 Hf at 2.10 Å and 6 O at 2.30 to 2.70 Å. Of the host's other atoms, these have drawn together: O–Hf from 3.28 to 2.20 Å.", "largest_force_eV_per_Å": 0.03, "triplet_above_the_closed_shell_at_this_structure_and_k_point_eV": 4.23, "nearest_and_most_shifted_atoms": {"columns": "atom, x, y and z (Å from the defect's middle), Bader charge (e), and initial-state shift (eV; Hf 4f, O 1s and Zr 3d) from its own site in the perfect crystal, or for one of the defect's own atoms from its reference", "rows": ["O1 0.000 0.000 0.000 -1.26 -1.04", "Zr2 2.009 0.454 -0.362 +2.64 -0.25", "Zr3 -0.472 -2.003 -0.390 +2.65 -0.20", "Hf4 -0.163 0.488 2.034 +2.64 -0.48", "O5 0.585 -1.071 -1.949 -1.29 -0.66", "O6 -1.073 -1.326 1.670 -1.30 -0.42", "O7 0.947 2.060 0.862 -1.33 -0.53", "O8 1.731 -0.400 1.661 -1.31 -0.35", "O9 -1.836 1.540 0.815 -1.33 -0.25", "O10 1.050 1.745 -1.772 -1.36 -0.13", "O11 -1.571 1.435 -1.804 -1.34 -0.27", "O12 -2.270 -1.179 -1.203 -1.32 -0.10", "Zr13 -0.518 2.762 -0.482 +2.67 -0.20", "Hf14 -0.154 0.457 -3.110 +2.65 -0.18", "Zr15 -3.151 0.511 -0.488 +2.66 -0.18", "O16 0.904 -3.113 0.808 -1.36 -0.24", "O17 1.170 -3.418 -1.762 -1.30 -0.61", "O18 -1.540 -3.512 -1.755 -1.35 -0.42", "Zr19 2.159 -4.600 -0.456 +2.65 -0.44"]}, "primitive_cell_Å": ["0.0000 5.0511 0.0000", "-0.0077 0.0000 5.0781", "5.2654 0.0000 -0.0080"], "supercell_matrix": [[-2, 1, -1], [1, -2, -1], [-1, -2, 1]], "nearest_image_Å": 12.5}, "run_times": ["r²SCAN relaxation in VASP, with core levels and a triplet's single point (145 atoms): 1,376 s on 16 vCPUs (AMD EPYC).", "r²SCAN relaxation of the perfect cell in VASP, with core levels (144 atoms): 748 s on 16 vCPUs (AMD EPYC).", "r²SCAN single point in VASP, and its Bader charges in critic2, 2 runs (144 to 145 atoms): 243 to 253 s each on 16 vCPUs (AMD EPYC, Intel Xeon).", "r²SCAN single points without a core hole and with each, in VASP, from a semilocal warm-up, 4 runs (144 to 145 atoms): 438 to 1,071 s each on 16 vCPUs (AMD EPYC, Intel Xeon).", "HSE06 single point without a core hole, in VASP, from a semilocal warm-up, 2 runs (144 to 145 atoms): 1,276 to 2,761 s each on 16 vCPUs (AMD EPYC).", "HSE06 single point with a core hole, in VASP, from a semilocal warm-up, 9 runs (144 to 145 atoms): 953 to 1,667 s each on 16 vCPUs (AMD EPYC, Intel Xeon).", "PBEsol single points without a core hole and with each, in VASP, from a semilocal warm-up, 4 runs (144 to 145 atoms): 208 to 666 s each on 16 vCPUs (AMD EPYC).", "PBEsol single point without a core hole, in VASP, from a semilocal warm-up (144 atoms): 122 s on 16 vCPUs (AMD EPYC)."]}